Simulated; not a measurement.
{"formula": "Zr2OS3", "space_group": "C2/m", "property": "electric field gradients and quadrupole couplings", "method": {"name": "r²SCAN", "program": "dft", "known_error": "In our tests on 74 crystals, 83 quadrupole couplings of various elements lay typically 10% from the measured ones, and within 25% four times in five, though small ones can be far off."}, "notes": ["The gradients are for atoms at rest. Vzz is the tensor's principal value of largest size. A coupling is the size of eQVzz/h, for the isotope's tabulated quadrupole moment Q (Stone, IAEA, INDC(NDS)-0833, 2021). A site's number counts its element's sites in the structure's order.", "The remaining notes are on the crystal's structure and ground state.", "The gap in r²SCAN is typically 20 to 30% too narrow, by our tests."], "values": {"sites": {"Zr1": {"Vzz_1e21_V_per_m2": -7.41, "asymmetry": 0.18, "isotope": "91Zr", "quadrupole_coupling_size_MHz": 31.5, "highest_NQR_line_MHz": 9.4}, "Zr2": {"Vzz_1e21_V_per_m2": -4.73, "asymmetry": 0.8, "isotope": "91Zr", "quadrupole_coupling_size_MHz": 20.1, "highest_NQR_line_MHz": 5.51}, "O": {"Vzz_1e21_V_per_m2": 1.84, "asymmetry": 0.59, "Vzz_axis": "along b", "isotope": "17O", "quadrupole_coupling_size_MHz": 1.14, "highest_NQR_line_MHz": 0.322}, "S1": {"Vzz_1e21_V_per_m2": -1.8, "asymmetry": 0.52, "isotope": "33S", "quadrupole_coupling_size_MHz": 3.01, "highest_NQR_line_MHz": 1.57}, "S2": {"Vzz_1e21_V_per_m2": 1.87, "asymmetry": 0.21, "isotope": "33S", "quadrupole_coupling_size_MHz": 3.13, "highest_NQR_line_MHz": 1.58}, "S3": {"Vzz_1e21_V_per_m2": 1.41, "asymmetry": 0.12, "isotope": "33S", "quadrupole_coupling_size_MHz": 2.37, "highest_NQR_line_MHz": 1.19}}}, "structure": {"cell": {"a": 14.37, "b": 3.705, "c": 9.599, "beta": 117.14}, "sites": [["Zr", "4i", 0.0967, 0, 0.4405], ["Zr", "4i", 0.3541, 0, 0.188], ["O", "4i", 0.0698, 0, 0.6446], ["S", "4i", 0.1559, 0, 1.0009], ["S", "4i", 0.2749, 0, 0.3806], ["S", "4i", 0.4512, 0, 0.7602]], "relaxed_in": "r²SCAN", "starting_structure": "a calculated one from the Alexandria database"}, "ground_state": {"method": "r²SCAN", "program": "dft", "energy_above_hull_meV_per_atom": 81, "magnetic_order": "none"}, "notes_on_the_results": {"notes": ["By Löwdin's projections, O's p orbital along the axis of Vzz holds 1.66 electrons, and the two across it 1.66 each on average. These counts move charge from anions to cations, so they compare only between sites with like neighbours, and to about 0.03 electron. In our tests an imbalance of under 0.2 electron followed the gradient poorly."]}, "run_times": {"this_property": ["r²SCAN single point with electric field gradients (12 atoms, 200 k-points): 15 s on 4 vCPUs (AMD EPYC).", "r²SCAN single point (12 atoms, 200 k-points): 17 s on 4 vCPUs (AMD EPYC).", "Together these used 2.1 vCPU-minutes."]}}